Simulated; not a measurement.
{"molecule": "GeH2FCl", "what": "The cross section and rate for the ionisation of chlorofluorogermane by electrons, with its polarisability, in the gas", "formula": "H2ClFGe", "about": "Each species is calculated as one molecule in vacuum, in its lowest form found. Molecules are chosen to fill series, and some have never been made.", "series": ["The ions of MH2FCl, in the gas", "The ions of GeHₙFCl, in the gas"], "method": {"structure": "The lowest form found of the neutral, a singlet, from starts that the learned potential OrbMol-v2 proposed. It was relaxed in ωB97X-D3(BJ), in PySCF.", "cross_section": "The binary-encounter-Bethe (BEB) model of Kim and Rudd (Phys. Rev. A 50, 3954), a formula with no fitted constant, on the binding and kinetic energies of Hartree–Fock orbitals from PySCF 2.15.1. Those are in def2-TZVP. The level with the largest share (95%) of the orbital that ωB97X-D3(BJ)'s ion lacks is moved to ωB97M-V's vertical ionisation energy, as is any that lies above that, and the others keep Hartree–Fock's energies, which are often too deep. The rates depend strongly on those levels, so they're rougher than the peak. It's the total over all the ions that a collision gives, but leaves out excitation followed by autoionisation. Orbitals of like energies are listed together. Atoms beyond Ne have that basis uncontracted, and SBKJC core potentials, after Huo and Kim (Chem. Phys. Lett. 319, 576). Ionisation from those cores is left out.", "on_G₀W₀'s_levels": "The same sum, on ωB97X-D3(BJ)'s orbitals in that basis, with their binding energies from PySCF's G₀W₀ (density-fitted, by analytic continuation), and with no level moved. Each estimates a band of the photoelectron spectrum, without spin–orbit coupling, though beyond about 20 eV a real band often breaks up into satellites. Levels that DFT puts deeper than 40 eV only keep DFT's energies, and are marked so. A level's make-up is Löwdin's, in the free atoms' orbitals.", "dipole_and_polarisability": "ωB97M-V without its VV10 term, in PySCF, with all electrons in x2c-TZVPPall and diffuse functions. The polarisability is the electronic part alone, from the dipole in small static fields."}, "checks_against_measurements": ["On 13 measured peak cross sections of main-group molecules (etchants, CO2 and halides of Si, Ga, Ge and Sn), BEB on Hartree–Fock's levels is off by a mean of 1.54 Å² (20.6%), and it misses the limits that were set beforehand (20% in values, 50% in their differences, and 85% of those with the right sign). Its mean signed error is -9.8%, and its largest is 3.71 Å². Its differences between related molecules are 38% off, and 10 of the 11 that are clearly not zero have the right sign. On those 13, BEB on G₀W₀'s levels is off by 22.7%, and misses the limits too. On 7 more (alcohols, oxides of nitrogen and C2H2), which are too few to judge, the two are off by 12.5% and 20.6%, or 16.1% and 19.5% with a rough value for SiMe4.", "The rates, and the cross sections away from the peak, aren't checked.", "On 240 measured photoelectron bands up to 20 eV, of 50 small closed-shell molecules with no metal (matched in order), G₀W₀ is off by a mean of 0.24 eV (1.6%) and at most 1.0 eV, which passes the limit of 3% that was set beforehand. On 58 measured first bands of closed shells, many with heavy atoms, G₀W₀ is off by a mean of 0.15 eV (1.3%) and at most 0.5 eV, which passes the limit of 3% that was set beforehand. Radicals' aren't checked.", "On 16 measured polarisabilities (of hydrides, halides, three metallocenes and OsO4), ωB97M-V is off by a mean of 0.31 Å³ (3.6%), which passes the limit of 6% that was set beforehand, as do its trends. It had no case like this one, so this counts as unchecked."], "vertical_ionisation_energy_eV": {"ωB97M-V": 11.81, "PBE0-D3(BJ)": 11.6, "r²SCAN-D4": 11.41, "B2GP-PLYP-D3(BJ)": 11.86, "CCSD(T)": 11.92}, "Hartree–Fock_orbitals_[binding_eV,kinetic_eV,electrons]": [[12.6, 22.5, 2, "moved to the ionisation energy"], [13.0, 24.2, 2], [14.2, 26.3, 2], [14.5, 23.8, 2], [17.0, 55.1, 2], [17.6, 74.2, 4], [21.2, 33.1, 2], [30.0, 14.1, 2], [42.2, 103.0, 2], [714.9, 1013.4, 2]], "BEB_cross_section_Å²": {"12 eV": 0.0197, "15 eV": 0.59, "20 eV": 2.19, "30 eV": 4.7, "50 eV": 6.84, "70 eV": 7.36, "100 eV": 7.25, "200 eV": 5.85, "500 eV": 3.48, "1000 eV": 2.12}, "its_peak": {"eV": 78, "Å²": 7.39}, "BEB_rate_coefficient_for_Maxwellian_electrons_m³_per_s": {"kT = 2 eV": {"value": 8e-17, "with_the_methods'_highest_and_lowest_ionisation_energies": [7.7e-17, 9.2e-17]}, "kT = 3 eV": {"value": 9.1e-16, "with_the_methods'_highest_and_lowest_ionisation_energies": [8.9e-16, 9.9e-16]}, "kT = 5 eV": {"value": 7.5e-15, "with_the_methods'_highest_and_lowest_ionisation_energies": [7.4e-15, 7.9e-15]}, "kT = 10 eV": {"value": 4.5e-14, "with_the_methods'_highest_and_lowest_ionisation_energies": [4.5e-14, 4.7e-14]}}, "on_G₀W₀'s_levels": {"G₀W₀_levels_[binding_eV,kinetic_eV,electrons,make-up]": [[12.1, 23.7, 2, "73% Cl 3p, 21% H 1s"], [12.4, 26.0, 2, "92% Cl 3p"], [13.5, 40.1, 2, "48% Cl 3p, 28% F 2p"], [13.7, 42.6, 2, "36% F 2p, 26% H 1s"], [15.4, 62.3, 2, "68% F 2p"], [15.6, 54.3, 2, "59% F 2p, 23% Ge 4p"], [15.7, 61.9, 2, "67% F 2p"], [19.6, 25.8, 2, "38% Ge 4s, 22% H 1s"], [25.4, 14.3, 2, "82% Cl 3s"], [36.3, 103.0, 2, "88% F 2s"], [673.2, 1012.9, 2, "100% F 1s", "DFT's"]], "BEB_cross_section_Å²": {"15 eV": 0.679, "20 eV": 2.45, "30 eV": 5.16, "50 eV": 7.45, "70 eV": 8.01, "100 eV": 7.89, "200 eV": 6.36, "500 eV": 3.78, "1000 eV": 2.3}, "its_peak": {"eV": 78, "Å²": 8.04}, "BEB_rate_coefficient_for_Maxwellian_electrons_m³_per_s": {"kT = 2 eV": 9e-17, "kT = 3 eV": 1e-15, "kT = 5 eV": 8.3e-15, "kT = 10 eV": 5e-14}, "agreement": "Its first level, at 12.06 eV, is 2% above ωB97M-V's vertical ionisation energy. Its peak is 9% above that on Hartree–Fock's levels, and its rate at kT = 3 eV is 12% above theirs."}, "in_ωB97M-V": {"dipole_moment_D": 2.37, "mean_polarisability_Å³": 6.6}, "atoms_in_ωB97X-D3(BJ)_Å": "Ge 0.000 0.000 0.000; H 1.193 -0.796 -0.515; H 0.191 1.500 0.193; F -0.432 -0.665 1.541; Cl -1.668 -0.330 -1.281", "run_times": ["ωB97X-D3(BJ) relaxations of a neutral species, with its vibrations, and its single points in four functionals and with spin–orbit coupling, and its ions at that structure, its Hartree–Fock orbitals and its dipole in small fields, in PySCF (5 atoms): 181 s on 4 vCPUs (AMD EPYC).", "ωB97X-D3(BJ) single points of a neutral and its cation, with the neutral's Hartree–Fock orbitals and G0W0 levels, in PySCF (5 atoms): 40 s on 4 vCPUs (Intel Xeon)."]}